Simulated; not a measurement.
{"formula": "Sc2CrC2", "space_group": "C2/m", "property": "altermagnetism and spin splitting", "method": {"name": "r²SCAN", "program": "dft", "known_error": "Its classing of a given order agreed with a second analysis for all 137 antiferromagnets in our tests, so it is as sure as the calculated order and structure."}, "notes": ["The remaining notes are on the crystal's structure and ground state.", "r²SCAN puts the magnetic metals Cr, Fe and Co too low in energy beside many of their compounds, so one that has been made can seem unstable, most of all where that element is among its competing phases.", "r²SCAN can give a metal moments that are too large, or that the real one lacks, and can choose the wrong order."], "structure": {"cell": {"a": 10.307, "b": 4.695, "c": 6.271, "beta": 116.78}, "sites": [["Sc", "4i", 0.0249, 0, 0.2622], ["Sc", "4i", 0.3244, 0, 0.8914], ["Cr", "4i", 0.3619, 0, 0.377], ["C", "4i", 0.1824, 0, 0.1103], ["C", "4i", 0.4916, 0, 0.7235]], "relaxed_in": "r²SCAN", "starting_structure": "a calculated one from the Alexandria database"}, "values": {"is_altermagnet": false, "largest_spin_moment_within_a_sphere_μB": 1.07}, "ground_state": {"method": "r²SCAN", "program": "dft", "energy_above_hull_meV_per_atom": 67, "magnetic_order": "antiferromagnetic"}, "notes_on_the_results": {"notes": ["In the calculated order, spins are parallel out to 2.55 Å, and opposed in all of the Cr–Cr pairs at 4.05 Å and in none at 4.70 Å. The real crystal's pattern can be another.", "It isn't an altermagnet, since a translation takes one spin's atoms to the other's, which makes the two spins' bands the same at every k-point. None of the orders that were searched is one."]}}